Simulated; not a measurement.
{"formula": "Zr3TiBi2", "space_group": "Immm", "property": "surface energy and work function", "of": {"face": "(1 0 1)", "terminations": ["half a plane of Bi, with Zr at 0.53 Å beneath it as cut", "half a plane of Bi, with Zr at 0.77 Å beneath it as cut"]}, "method": {"name": "r²SCAN on a slab", "program": "dft", "known_error": "In our r²SCAN tests on four faces of Fe and Ni, work functions were 0.25 to 1.0 eV too low, and Fe's mean surface energy matched measurement; other magnets' are untested."}, "notes": ["The slab was started in the crystal's magnetic order, and no other was tried at the face.", "The surface stress is rough: in our test on one face of a metal, it went from 0.8 to 1.9 N/m with the mesh and the thickness.", "The moments are sizes, for each element's outermost atoms, however deep those lie. Each is within a sphere whose radius is about 0.4 of its atom's shortest bond, so a change in that bond at the face changes the value by that alone.", "The cut leaves half of one plane on each side, and a face that ends in a whole plane can have very different values.", "The cut breaks 15.6 Zr–Bi (3.00 to 3.07 Å), 5.7 Ti–Bi (2.96 Å), 5.7 Zr–Ti (2.95 Å) and 5.7 Zr–Zr (3.39 Å) bonds per nm², for the two new faces together.", "The slab's two sides differ, so its energy and stress are their means, and any pair of numbers is in the order of the terminations.", "The slab is bare and stoichiometric. A learned potential (PET-OMat) chose its cut and starting positions, from which r²SCAN relaxed it, with its middle held. A reconstruction may have been missed, and no other thickness was tried.", "The values leave out spin–orbit coupling."], "caution": "Some of these results are doubtful; see the notes after them.", "values": {"mean_surface_energy_J_per_m2": 1.35, "work_function_eV": [3.93, 3.62], "mean_tensile_surface_stress_averaged_over_directions_N_per_m": 1.3, "outer_atoms_move_out_from_slab_middle_A": [{"Bi": 0.03}, {"Bi": 0.11}], "moment_within_spheres_of_topmost_atoms_μB": [{"Ti": 1.06}, {"Ti": {"least": 0.36, "greatest": 1.28}}], "their_moment_within_spheres_in_the_crystal_μB": [{"Ti": 0.97}, {"Ti": 0.97}]}, "structure": {"cell": {"a": 4.018, "b": 4.333, "c": 15.803}, "sites": [["Zr", "2a", 0, 0, 0], ["Zr", "4j", 0.5, 0, 0.1728], ["Ti", "2c", 0.5, 0.5, 0], ["Bi", "4j", 0.5, 0, 0.3627]], "relaxed_in": "r²SCAN", "starting_structure": "a calculated one from the Alexandria database", "slab": {"atoms": 48, "thickness_A": 15.6, "surface_cell": {"a": 8.43, "b": 8.67, "gamma": 75.1}}}, "ground_state": {"method": "r²SCAN", "program": "dft", "energy_above_hull_meV_per_atom": 0, "magnetic_order": "antiferromagnetic"}, "notes_on_the_results": {"notes": ["Relaxing forms new Zr–Zr bonds of 2.98 Å in place of severed ones.", "It moves Zr atoms by up to 2.9 Å, so the values are of a face that has rearranged, and may no longer end as it was cut.", "Another cut of this face gives 1.48 J/m², as the mean of its two sides.", "Another cut of this face gives 1.4 J/m², as the mean of its two sides.", "Another cut of this face gives 1.44 J/m².", "The remaining notes are on the crystal's structure and ground state.", "Only some starts reach its moments, and DFT often gives such a metal moments that the real one lacks, so this one's may not be real.", "In its magnetic order, a distortion strains the crystal by up to 0.2% and shifts atoms by up to 0.02 Å, which is averaged out in the structure that is given."]}, "run_times": {"this_property": ["The learned potential PET-OMat, first guess at the structure, which DFT may not use (12 atoms): 10 s on 4 vCPUs (AMD EPYC).", "The learned potential PET-OMat, screening and relaxations of candidate slabs, 3 runs (at most 96 atoms): from 89 s (1 face) to 3.5 min (12 faces) on 16 vCPUs (AMD EPYC), summing to 6.5 min.", "r²SCAN relaxation in a fixed cell, 8 runs (spin-polarised, cell with vacuum): from 42 s (24 atoms, 45 k-points, 5 steps) to 24 min (48 atoms, 25 k-points, 8 steps) on 16 vCPUs, summing to 1.9 h.", "r²SCAN single point, 12 runs (spin-polarised): from 65 s (12 atoms, 819 k-points) to 16 min (48 atoms, 49 k-points, cell with vacuum) on 16 vCPUs, summing to 84 min.", "Together these used 54 vCPU-hours.", "These runs were for 8 cuts of its faces together."]}}